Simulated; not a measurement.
{"formula": "Al2TeSe2", "space_group": "I4_1md", "property": "point defect", "of": {"defect": "Cr on Al's site"}, "method": {"name": "r²SCAN+rVV10 supercell at one k-point, searched from several starting structures in PBEsol, corrected for its size, and set against HSE06's band edges", "program": "VASP 6.6.1, with our DFT code for the band edges and the permittivity, and pydefect 0.10.1 for the correction", "known_error": "Twenty-nine levels of Ti to Cu, nearly all in tetrahedral semiconductors, were 0.2 eV from measured ones on average, but both in gaps of over 3.5 eV were 0.8 too high; formation energies were 0.5 eV off for Schottky and Frenkel pairs, nearly all in halides, and a like calculation of neutral oxygen vacancies was 0.8 eV off."}, "notes": ["Charges from +3 to −3 were calculated, in a supercell of 50 atoms whose images lie 10.7 Å apart. There, at one mean-value k-point, away from Γ, VASP relaxed 43 defect structures with PBEsol, and then, with r²SCAN+rVV10, the best at each charge that the defect held. A relaxation stops, often at its first step in the second functional, once it is predicted to gain under 4 meV more in the first or 8 meV in the second, and that gain is counted. One that runs out of steps may have up to 50 meV left. The size correction (after Kumagai and Oba) uses a static permittivity of 6.8 to 8.1 by axis.", "Where Cr has a partly filled d or f shell, its levels are less sure, since r²SCAN misplaces such a shell.", "The remaining notes are on the crystal's structure and ground state.", "The gap in r²SCAN+rVV10 is typically 20 to 30% too narrow, by our tests.", "With spin–orbit coupling a gap in r²SCAN+rVV10 is usually too narrow, so it needn't be nearer the real one than the gap without."], "caution": "Some of these results are doubtful; see the notes after them.", "structure": {"cell": {"a": 7.27, "c": 10.669}, "sites": [["Al", "8b", 0, 0.2213, 0], ["Te", "4a", 0, 0, 0.6017], ["Se", "8b", 0, 0.25, 0.2249]], "relaxed_in": "r²SCAN+rVV10", "starting_structure": "a calculated one, made by putting other elements into a structure from the Materials Project or the Crystallography Open Database and relaxing it with the learned potential PET-OMat"}, "values": {"host_band_gap_eV": 3.29, "stable_charges": [1, 0, -1, -2], "transition_levels": [{"charges": "+1/0", "above_valence_band_eV": 0.32, "below_conduction_band_eV": 2.96}, {"charges": "0/-1", "above_valence_band_eV": 1.37, "below_conduction_band_eV": 1.92}, {"charges": "-1/-2", "above_valence_band_eV": 2.71, "below_conduction_band_eV": 0.58}], "formation_energy_with_fermi_level_at_valence_band_top_eV": {"+1": 1.09, "0": 1.41, "-1": 2.78, "-2": 5.49, "-3": 8.93}, "formation_energy_with_fermi_level_in_mid_gap_eV": 1.13, "growth_for_these_energies": {"favours_the_defect": "most", "chemical_potentials_from_elements_at_0_K_eV": {"Cr": -0.5, "Al": -0.79}, "in_equilibrium_with": ["solid Al₂Se₃ (structure by analogy)", "solid Cr₂Te₃ from the Materials Project"]}, "unpaired_electrons": {"+1": 2, "0": 3, "-1": 4, "-2": 5}, "capture_of_a_carrier": {"charge_before": 0, "captures": "electron", "zero_phonon_line_eV": 1.92, "relaxation_energy_eV": 0.35, "mean_phonon_energy_meV": 30, "huang_rhys_factor": 11.8, "classical_barrier_to_nonradiative_capture_eV": 1.75, "emission_peak_if_radiative_eV": 1.57, "emission_width_at_300_K_eV": 0.33}}, "ground_state": {"method": "r²SCAN+rVV10", "program": "our DFT code", "energy_above_hull_meV_per_atom": 0, "magnetic_order": "none"}, "notes_on_the_results": {"notes": ["Aligned by the mean electrostatic potential, HSE06's valence-band top lies 0.30 eV below r²SCAN+rVV10's, and its conduction-band bottom 0.10 eV above r²SCAN+rVV10's, whose gap is 2.88 eV with the supercell's settings. These values leave out spin–orbit coupling, which narrows the ground state's gap by 0.12 eV. Unless it is said below, a deep level stays put while those edges move, so its depth changes by that edge's shift.", "At a charge of +1, with two unpaired electrons and 79% of the atoms' spin on one Cr, it has 3 Se at 2.38 Å and 1 Te at 2.56 Å, where Al had 3 Se at 2.41 to 2.44 Å and 1 Te at 2.57 Å. At a charge of 0, with three unpaired electrons and 89% of the atoms' spin on one Cr, it has 3 Se at 2.46 Å and 1 Te at 2.58 Å, where Al had 3 Se at 2.41 to 2.44 Å and 1 Te at 2.57 Å. At a charge of −1, with four unpaired electrons and 93% of the atoms' spin on one Cr, it has 3 Se at 2.52 to 2.60 Å and 1 Te at 2.65 Å, where Al had 3 Se at 2.41 to 2.44 Å and 1 Te at 2.57 Å. At a charge of −2, with five unpaired electrons and 96% of the atoms' spin on one Cr, it has 3 Se at 2.60 to 2.69 Å and 1 Te at 2.72 Å, where Al had 3 Se at 2.41 to 2.44 Å and 1 Te at 2.57 Å, and lies 0.3 Å off the site.", "At a charge of 0 the defect can capture an electron from the conduction-band bottom, which frees 1.92 eV. The atoms then move, by 3.8 amu^½ Å in mass-weighted distance, and give 0.35 eV to phonons, so the emission peaks at 1.57 eV. Of that relaxation, 0.10 eV is the correction for the cell's size, mostly for the ions' polarisation beyond it. The motion and its forces are only those within the cell. By the forces that set off that motion, the phonons' mean energy is 30 meV, and so the Huang–Rhys factor is 12. That makes the band 0.24 eV wide at half its height in the cold, and 0.33 eV at 300 K. The two states' parabolas cross 1.8 eV up, which is the classical barrier to capture without light. Any error in HSE06's gap passes into these energies. Stiff modes rule the phonons' mean energy, so the Huang–Rhys factor is a lower bound. This isn't the light of a transition within Cr's own d or f shells, which wasn't calculated. In our tests in GaN, this method's emission peaks were 0.15 to 0.9 eV too low.", "With the Fermi level at the valence-band top, the formation energy is 3.18 eV at a charge of +3. By these runs that charge is never stable, and in a larger cell the defect may not keep it.", "With the Fermi level less than 0.54 eV below the conduction-band bottom its energy is below zero, so it would form until it had pushed the Fermi level back.", "The size correction reaches 1.6 eV, so the energy at a charge of −3 is less sure. Only the nearest neighbours are listed, so longer bonds may be left out. HSE06 often makes so wide a gap too narrow, by a few tenths of an eV or, in the widest, by over 2 eV, so levels may lie further from one edge or both than is given, and one just inside the true gap may be missed. The edges' error also passes into the formation energies of charged states, and of those with a shallow or localised carrier."]}, "run_times": {"this_property": ["Our DFT code, r²SCAN single point, 2 runs (10 atoms): 10 s (75 k-points) and 13 s (5×5×5 k-mesh) on 4 vCPUs (AMD EPYC).", "Our DFT code, r²SCAN single point with band energies, 2 runs (10 atoms, 75 k-points): 21 s (bands at 43 k-points) and 21 s (bands at 28 k-points) on 4 vCPUs (AMD EPYC).", "Our DFT code, HSE06 single point with band energies (10 atoms, 75 k-points, bands at 2 k-points): 1.7 min on 16 vCPUs (Intel Xeon).", "Our DFT code, r²SCAN single point with band energies (10 atoms, 75 k-points, bands at 4 k-points): 13 s on 4 vCPUs (Intel Xeon).", "Our DFT code, r²SCAN DFPT Γ-point phonons, permittivity and Born charges with their ground state (10 atoms, 75 k-points, further k-points of its own for the field's response): 65 s on 16 vCPUs (Intel Xeon).", "pydefect, finite-size charge corrections, 46 runs: 1 to 3 s each on 4 vCPUs, summing to 94 s.", "Its runs, timed or not, include those on the perfect crystal, and any on an element, but not those behind its hull of competing phases."]}}